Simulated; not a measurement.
{"formula": "Sc4Mg3Ag2", "space_group": "C2/m", "property": "orbital make-up of the electronic states", "method": {"name": "r²SCAN, with Löwdin's projections of the states", "program": "our DFT code", "known_error": "In our tests on 61 crystals, our DFT code and VASP agreed within 0.05 eV on a centre and 1 point on a share nine times in ten, but another choice of orbitals often changes a share by 10 to 60% of itself, and typically moves a centre by 0.1 eV, or by 0.3 for an early metal's d and 0.7 for a metal's p."}, "notes": ["Our DFT code projects the states on free atoms' orbitals, made orthogonal by Löwdin's method, and our own script averages over energy, so counts and shares are approximate.", "A shell's centre is the mean energy of the middle 80% of its filled states, over all its element's atoms, and its marks are the means around their 10% and 90% points. Its count includes its share of the bonds, so a formally empty shell has one too.", "Energies are from the Fermi level, and states are counted down to −12 eV, or −17 for Sc 3d. A shell may have gaps between its marks, so its centre is a mean and needn't be a level. Weight in a distant band can pull a mark far out, and the centre too.", "Densities of states are of both spins, and are converged to about 5%, except beside narrow peaks and in dips. Those at the Fermi level are averaged over about 0.1 eV, so beside a steep edge they take in its tail.", "The rest of the states lies in shells that aren't named, such as most elements' outer s, or in no orbital, as between the atoms. Most metals' empty p shells aren't projected on, so their neighbours' counts and shares take in part of that weight.", "The d shell of Sc is wide enough to take in part of the neighbours' states, so its weight in the filled states and at the Fermi level can be too high."], "caution": "The crystal's structure or ground state is in some doubt; see the notes after the results.", "structure": {"cell": {"a": 11.479, "b": 3.237, "c": 11.077, "beta": 107.49}, "sites": [["Sc", "4i", 0.012, 0, 0.3524], ["Sc", "4i", 0.319, 0, 0.1254], ["Mg", "2a", 0, 0, 0], ["Mg", "4i", 0.2979, 0, 0.4039], ["Ag", "4i", 0.3643, 0, 0.799]], "relaxed_in": "r²SCAN", "starting_structure": "a calculated one from the Alexandria database"}, "values": {"filled_shells": {"Sc 3d": {"electrons_per_atom": 2.0, "centre_eV": -1.01, "lower_mark_eV": -3.4, "upper_mark_eV": -0.2}, "Ag 4d": {"electrons_per_atom": 9.8, "centre_eV": -5.25, "lower_mark_eV": -5.6, "upper_mark_eV": -4.8}}, "states_at_the_fermi_level_per_eV_per_atom": 0.69, "mean_states_per_eV_per_atom_in_ranges_from_the_fermi_level": {"−1.5 to 0 eV": 0.69, "−0.3 to 0 eV": 0.78, "0 to 0.3 eV": 0.79, "0 to 1.5 eV": 0.99}, "shares_at_the_fermi_level_percent": {"Sc 3d": 70, "Ag 4d": 1, "the rest": 28}, "states_at_the_fermi_level_per_eV_per_atom_of_its_element": {"Sc 3d": 1.09, "Ag 4d": 0.044}}, "ground_state": {"method": "r²SCAN", "program": "our DFT code", "energy_above_hull_meV_per_atom": 98, "magnetic_order": "antiferromagnetic"}, "notes_on_the_results": {"notes": ["Within 1.5 eV of the Fermi level the density of states, per eV and atom and averaged over about 0.1 eV, is highest (1.27) at +0.65 eV. Within 1.5 eV of the Fermi level it is lowest (0.43) at −1.40 eV.", "The remaining notes are on the crystal's structure and ground state.", "DFT often gives a metal weak moments that the real one lacks, so this one's may not be real."]}, "run_times": {"this_property": ["Our DFT code, r²SCAN single point with density of states (18 atoms, 484 k-points, 2,646-point k-mesh for the density of states, spin-polarised): 6.6 min on 16 vCPUs (AMD EPYC)."]}}